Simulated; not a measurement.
{"formula": "Mg6NiAg2", "space_group": "P-62m", "property": "relaxed structure and formation energy", "method": {"name": "r²SCAN", "program": "dft", "known_error": "On alloys and other crystals with few anions or none in our tests, it missed measured formation enthalpies by 0.05 eV per atom and volumes by 1.5% on average. Its competing phases and elements may have used any of our builds. Put on one zero, their energies agreed within 0.13 meV per atom in nine of ten, but about one magnetic run in fifty ended in another state."}, "notes": ["A learned potential took the relaxation's first steps, and DFT finished it. No distortion of lower symmetry was looked for, except any that an order of spins or orbitals brings, so the crystal may be unstable against one.", "The hull is built from a list of measured and predicted phases of these elements, in the same method. Most of those were relaxed by a learned potential and then loosely by DFT, which in a few left the potential's cell as it was.", "In our tests the cohesive energies of 22 transition metals missed by 0.4 eV per atom on average, and a compound carries its elements' errors in proportion.", "The states at the Fermi level are averaged over about 0.1 eV.", "A label such as Mg1 counts that element's sites, in the structure's order.", "The formation energy is relative to hcp Mg, ferromagnetic fcc Ni and fcc Ag.", "Our list of phases has no other structure of this formula, so none was compared."], "values": {"formation_energy_eV_per_atom": -0.113, "energy_above_hull_meV_per_atom": 35, "cohesive_energy_eV_per_atom": 2.41, "band_gap_eV": 0.0, "states_at_fermi_level_per_eV_per_atom": 0.39, "unenhanced_sommerfeld_coefficient_mJ_per_K2_per_mol_of_atoms": 0.93, "density_g_per_cm3": 4.18, "volume_Å3_per_atom": 18.54, "magnetic_order": "none", "dimensions_of_bonding": 3, "is_polar": false, "nearest_neighbours_Å": {"Mg–Ni": 2.58, "Mg–Ag": 2.9}, "neighbours": {"Mg1": "4 Ag at 2.90 Å, 1 Ni at 2.97 Å and 8 Mg (4 at 3.07, 2 at 3.18 and 2 at 3.20 Å)", "Mg2": "2 Ni at 2.58 Å (76° apart), 2 Ag at 2.92 Å and 8 Mg (4 at 3.07, 2 at 3.18 and 2 at 3.20 Å)", "Ni": "9 Mg (6 at 2.58 and 3 at 2.97 Å)", "Ag": "9 Mg (6 at 2.90 and 3 at 2.92 Å) and 2 Ag at 3.18 Å"}, "shortest_distances_of_other_pairs_Å": {"Ni–Ni": 3.18}, "lowest_mixture_of_other_formulas": [{"formula": "Mg2Ag", "space_group": "Fd-3m", "share_of_atoms": 0.667, "formation_energy_eV_per_atom": -0.16, "structure_is_from": "Alexandria"}, {"formula": "Mg2Ni", "space_group": "P6_222", "share_of_atoms": 0.333, "formation_energy_eV_per_atom": -0.123, "structure_is_from": "the Materials Project"}], "energy_above_that_mixture_meV_per_atom": 35}, "structure": {"cell": {"a": 7.78, "c": 3.184}, "sites": [["Mg", "3f", 0.3821, 0, 0], ["Mg", "3g", 0.7395, 0, 0.5], ["Ni", "1a", 0, 0, 0], ["Ag", "2d", "1/3", "2/3", 0.5]], "relaxed_in": "r²SCAN", "before_relaxation": {"source": "a calculated one from the Alexandria database", "space_group": "P-62m", "cell": {"a": 7.792, "c": 3.26}, "sites": [["Mg", "3f", 0.3817, 0, 0], ["Mg", "3g", 0.7405, 0, 0.5], ["Ni", "1a", 0, 0, 0], ["Ag", "2d", "1/3", "2/3", 0.5]]}}, "notes_on_the_results": {"notes": ["No lower state came from starting with parallel or opposed spins."]}, "run_times": {"relaxation_and_ground_state": ["The learned potential PET-OMat, first guess at the structure, which DFT may not use (9 atoms): 10 s on 4 vCPUs (AMD EPYC).", "r²SCAN single point, 9 runs (9 atoms): from 11 s (396 k-points, light settings) to 34 s (275 k-points, spin-polarised, light settings) on 4 vCPUs (AMD EPYC), summing to 2.8 min.", "r²SCAN single point, 3 runs (18 atoms, spin-polarised, light settings): from 15 s (150 k-points) to 39 s (198 k-points) on 16 vCPUs (AMD EPYC), summing to 82 s.", "r²SCAN relaxation (9 atoms, 275 k-points, 4 steps): 20 s on 4 vCPUs (AMD EPYC).", "r²SCAN relaxation (9 atoms, 735 k-points, 6 steps): 16 s on 16 vCPUs (AMD EPYC).", "r²SCAN single point with band energies (9 atoms, 300 k-points, bands at 152 k-points): 12 s on 16 vCPUs (AMD EPYC).", "Together these used 42 vCPU-minutes."]}}